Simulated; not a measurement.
{"formula": "Li2CaAl2Ge2", "space_group": "R-3m", "property": "plasma frequency and Fermi velocity", "method": {"name": "r²SCAN", "program": "The DFT code and BoltzTraP2 26.3.1", "known_error": "In our tests on 28 metals, its plasma frequencies missed the measured ones by 13% in the median and were mostly too high, most of all in the magnets Fe and FeSn, at 1.7 and 2.6 times the measured."}, "notes": ["BoltzTraP2 interpolated the bands from 198 irreducible k-points. The sums over the Fermi surface are at 300 K, without spin–orbit coupling. The plasma frequency is Drude's, unscreened. All electrons are taken to have one mean free path λ, which isn't calculated. Correlations that make electrons heavier are left out."], "structure": {"cell": {"a": 4.258, "c": 24.678}, "sites": [["Li", "6c", 0, 0, 0.1483], ["Ca", "3a", 0, 0, 0], ["Al", "6c", 0, 0, 0.4431], ["Ge", "6c", 0, 0, 0.2567]], "relaxed_in": "r²SCAN", "starting_structure": "a calculated one from the Alexandria database"}, "values": {"plasma_frequency_eV": 2.21, "rms_fermi_velocity_1e5_m_per_s": 5.25, "resistivity_times_mean_free_path_1e-16_ohm_m2": 56.8, "lowest_plasma_frequency_eV": 1.86, "highest_plasma_frequency_eV": 2.37, "resistivity_times_mean_free_path_along_best_axis_1e-16_ohm_m2": 47.0, "resistivity_times_mean_free_path_along_worst_axis_1e-16_ohm_m2": 97.7}, "ground_state": {"method": "r²SCAN", "program": "dft", "energy_above_hull_meV_per_atom": 17, "magnetic_order": "none"}, "notes_on_the_results": {"notes": ["The plasma frequency is 2.37 eV in the ab plane and 1.86 along c, with a root mean square of 2.21. On their own k-mesh, these sums have 0.13 states per eV and atom at the Fermi level.", "The resistivity times λ is 47.0 × 10⁻¹⁶ Ω m² in the ab plane and 97.7 along c, with a harmonic mean of 56.8."]}, "run_times": {"this_property": ["r²SCAN single point with band energies, 2 runs (7 atoms, 392 k-points): 16 s (bands at 80 k-points) and 18 s (bands at 198 k-points) on 4 vCPUs (Intel Xeon).", "r²SCAN single point with band energies (7 atoms, 392 k-points, bands at 320 k-points): 11 s on 16 vCPUs (AMD EPYC).", "BoltzTraP2, band interpolation and Boltzmann transport, 2 runs (7 atoms, 3 bands): 6 s (80 irreducible k-points) and 8 s (198 irreducible k-points) on 4 vCPUs (AMD EPYC).", "Together these used 6.1 vCPU-minutes."]}}